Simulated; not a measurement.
{"formula": "AgHgBr2Cl", "space_group": "P2_1/m", "property": "refractive index and optical absorption", "method": {"name": "r²SCAN+rVV10 by independent particles, moved to HSE06's gap, without excitons, local fields, phonons or spin–orbit coupling", "program": "dft", "known_error": "In our tests on 54 crystals with direct gaps over 1.2 eV, it missed the refractive index measured below the gap by 3% on average, while Abbe numbers were about a quarter too high, and absorption near the edge was often only half the measured."}, "notes": ["Local fields would lower the index and the absorption most for light polarised perpendicular to its layers. In our tests on four layered semiconductors, that index less the one within the layers was 0.2 to 0.6 too high, so a large birefringence may be half the real one, and a small one many times too small or of the wrong sign. If p, d or f levels of Hg form a band edge, spin–orbit coupling mixes them, which can brighten a weak or forbidden transition, though not one that parity forbids, and can shrink the spread between polarisations.", "The onsets share the error of HSE06's gap. In our tests on 80 compounds of Cu or Ag, HSE06 missed the measured gap by 0.35 eV on average, and was usually too narrow.", "The remaining notes are on the crystal's structure and ground state.", "r²SCAN+rVV10 puts Cu's and Ag's filled d levels too high, so such a compound's gap is typically 1 to 2 eV too narrow, and can close."], "caution": "Some of these results are doubtful; see the notes after them.", "structure": {"cell": {"a": 6.417, "b": 4.942, "c": 9.396, "beta": 112}, "sites": [["Ag", "2e", 0.1291, 0.25, 0.4976], ["Hg", "2e", 0.7457, 0.25, 0.001], ["Br", "2e", 0.1433, 0.25, 0.1794], ["Br", "2e", 0.6911, 0.25, 0.4685], ["Cl", "2e", 0.3586, 0.25, 0.8442]], "relaxed_in": "r²SCAN+rVV10", "starting_structure": "a calculated one from the Alexandria database"}, "values": {"refractive_index_at_long_wavelengths": 2.14, "electronic_permittivity": 4.56, "refractive_index_at_589_nm": 2.31, "refractive_index_at_589_nm_by_polarisation": {"at 12° from c": 2.07, "along b": 2.13, "at 34° from a": 2.68}, "birefringence_at_long_wavelengths": 0.389, "birefringence_at_589_nm": 0.612, "abbe_number": null, "onset_of_direct_absorption_at_1_per_μm_eV": 1.91, "onset_above_band_gap_eV": 0.14, "onset_of_direct_absorption_at_10_per_μm_eV": 2.89, "direct_absorption_at_589_nm_per_μm": 2.3, "efficiency_of_an_ideal_solar_cell_0.5_μm_thick_by_direct_absorption_percent": 22.9}, "ground_state": {"method": "r²SCAN+rVV10", "program": "dft", "energy_above_hull_meV_per_atom": 56, "magnetic_order": "none"}, "notes_on_the_results": {"notes": ["Every transition is moved up by 0.83 eV, which makes the least direct gap 1.77 eV, as in HSE06. That is also its band gap.", "The transition across r²SCAN+rVV10's least direct gap, at Γ, is weak: its Kane energy 2|p|²/m is 0.46 eV, as a mean over polarisations. No transition at that point up to 3.0 eV higher has a mean Kane energy of 1 eV.", "Some polarisation reaches 1 per μm at 1.79 eV, and at 2.50 eV all of them do, a spread of 0.71 eV. The first polarisation lies along b and the last along c, 90° apart.", "Up to 9 eV, the mean ε₂, smoothed by 0.1 eV, has peaks of 1.5 at 2.9 eV, 3.3 at 4.0 eV, 7.8 at 7.3 eV and 5.1 at 8.5 eV.", "Light of 589 nm lies above the direct gap, so the index there is the real part of a complex one, which we haven't tested and which can change fast with the wavelength. The mean index rises by 0.0225 from 656 to 486 nm, for an Abbe number of 58.2, which doesn't count, since the crystal absorbs at or near those wavelengths.", "Sunlight (AM1.5G) offers 20.4 mA/cm² above the band gap of 1.77 eV, of which a film 500 nm thick on a mirror, with no reflection at its front, absorbs 17.0. With only the radiative loss of a perfect absorber with that gap, a film's efficiency would be 22.9%.", "The remaining notes are on the crystal's structure and ground state.", "Started from a learned potential's guess instead, DFT relaxes the crystal into another form, with space group P2_1/m and 27.48 Å³ per atom, which is 3 meV per atom lower."]}, "run_times": {"this_property": ["HSE06 single point (10 atoms, 64 k-points): 48 s on 16 vCPUs (Intel Xeon).", "r²SCAN+rVV10 single point with independent-particle optics (10 atoms, 120 k-points, 60-point k-mesh for the optics, 110 bands, k·p interpolation between the k-points): 61 s on 4 vCPUs (Intel Xeon).", "r²SCAN+rVV10 single point with independent-particle optics (10 atoms, 120 k-points, 1 k-point for the optics, 16 empty bands): 48 s on 4 vCPUs (Intel Xeon).", "Together these used 20 vCPU-minutes."]}}